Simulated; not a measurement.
{"formula": "Ca5(BO3)3F", "space_group": "Cm", "property": "point defect", "of": {"defect": "interstitial F"}, "method": {"name": "HSE06 supercell at one k-point, with the atoms held where r²SCAN left them after a search in PBEsol, and corrected for its size", "program": "VASP 6.6.1, with our DFT code for the band gap and the permittivities, and pydefect 0.10.1 for the correction", "known_error": "This sort of defect wasn't checked systematically, but donors' levels deeper than 0.1 eV were 0.3 eV from measured ones on average, and anion vacancies' 0.5 eV; it binds localised holes less deeply than our study in r²SCAN, by up to 2 eV in the widest gaps."}, "notes": ["Charges from +1 to −1 were calculated, in a supercell of 72 atoms whose images lie 9.7 Å apart. There, at one mean-value k-point, away from Γ, VASP relaxed nine defect structures with PBEsol, and then, with r²SCAN, the best at each charge that the defect held. A relaxation stops, often at its first step in the second functional, once it is predicted to gain under 4 meV more in the first or 8 meV in the second, and that gain is counted. One that runs out of steps may have up to 50 meV left. The size correction (after Kumagai and Oba) uses a static permittivity of 7.2 to 14.9 by axis.", "Each charge's spin was chosen at a k-point that splits degenerate levels, and in PBEsol unless another came close there, so a higher one may be the true one. Only its likeliest places were calculated, so a lower one may have been missed. Only the nearest neighbours are listed, so longer bonds may be left out.", "The remaining notes are on the crystal's structure and ground state.", "The gap in r²SCAN is typically 20 to 30% too narrow, by our tests."], "caution": "Some of these results are doubtful; see the notes after them.", "structure": {"cell": {"a": 8.122, "b": 16.041, "c": 3.534, "beta": 100.77}, "sites": [["Ca", "2a", 0, 0, 0], ["Ca", "4b", 0.112, 0.3824, 0.2933], ["Ca", "4b", 0.235, 0.1783, 0.6357], ["B", "2a", 0.3542, 0, 0.6758], ["B", "4b", 0.4194, 0.304, 0.0495], ["O", "2a", 0.1822, 0, 0.5869], ["O", "4b", 0.0569, 0.1453, 0.06], ["O", "4b", 0.2639, 0.3272, 0.8476], ["O", "4b", 0.4321, 0.2282, 0.2368], ["O", "4b", 0.4413, 0.0742, 0.7212], ["F", "2a", 0.7952, 0, 0.3928]], "relaxed_in": "r²SCAN", "starting_structure": "a measured one from the Crystallography Open Database"}, "values": {"host_band_gap_eV": 6.04, "stable_charges": [0, -1], "further_charges_may_be_stable": true, "transition_levels": [{"charges": "0/-1", "above_valence_band_eV": 1.03, "below_conduction_band_eV": 5.01}]}, "ground_state": {"method": "r²SCAN", "program": "our DFT code", "energy_above_hull_meV_per_atom": 4, "magnetic_order": "none"}, "notes_on_the_results": {"notes": ["VASP then ran HSE06 on two of the defect's structures and on the perfect cell, with the atoms held. Those are the states that were stable in r²SCAN or might become so, and the hybrid hasn't tested any other charge. The valence-band top is the perfect cell's highest level, moved by r²SCAN's step from its k-point to the true top, and the gap of 6.0 eV is HSE06's by our DFT code.", "As the Fermi level rises through the gap, the defect's charge goes from 0 to −1. (0/−1) lies 1.03 eV above the valence-band top and 5.01 eV below the conduction-band bottom. No positive state was found to be stable in the gap (but no starting structure put a second hole into the first one's distortion).", "Counting from the valence-band top, the study from r²SCAN's energies, in the same gap, has (0/−1) at 1.61 eV. That study's energy at a charge of 0 isn't plain r²SCAN's, whose self-interaction tends to spread a carrier. The trapped hole's energy is taken from its orbital, as calculated in the same structure without that carrier.", "At a charge of −1, it has 4 Ca at 2.30 to 2.47 Å, 2 B at 2.36 to 2.40 Å and 6 O at 2.44 to 2.71 Å. At a charge of 0, with one unpaired electron and 91% of the atoms' spin on two O, it has 1 B at 1.64 Å and 2 Ca at 2.28 to 2.32 Å, and one O atom has moved 1.6 Å away from it.", "With self-interaction taken out, the study in r²SCAN traps a hole 1.61 eV from the valence-band top, at a charge of 0. Methods can differ by half an eV or more on such a carrier, even on one structure.", "HSE06 often makes so wide a gap too narrow, by a few tenths of an eV or, in the widest, by over 2 eV, so levels may lie further from one edge or both than is given, and one just inside the true gap may be missed."]}, "run_times": {"this_property": ["Our DFT code, r²SCAN single point (18 atoms, 48 k-points): 20 s on 4 vCPUs (Intel Xeon).", "Our DFT code, HSE06 single point with band energies (18 atoms, 24 k-points, bands at 1 k-point): 33 s on 16 vCPUs (AMD EPYC).", "Our DFT code, r²SCAN single point with band energies (18 atoms, 81 k-points, bands at 4 k-points): 35 s on 4 vCPUs (Intel Xeon).", "Our DFT code, r²SCAN DFPT Γ-point phonons, permittivity and Born charges with their ground state (18 atoms, 48 k-points, further k-points of its own for the field's response): 5 s on one H100 GPU.", "pydefect, finite-size charge corrections, 19 runs: 2 to 5 s each on 4 vCPUs, summing to 51 s.", "Its runs, timed or not, include those on the perfect crystal, and the semilocal search for the defect's structures."]}}